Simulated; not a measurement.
{"formula": "ScFe10Si2", "space_group": "Immm", "property": "relaxed structure and formation energy", "method": {"name": "r²SCAN", "program": "dft", "known_error": "On magnetic metals in our tests, it missed measured formation enthalpies by 0.08 eV per atom and volumes by 2% on average. Its competing phases and elements may have used any of our builds. Put on one zero, their energies agreed within 0.13 meV per atom in nine of ten, but about one magnetic run in fifty ended in another state."}, "notes": ["A learned potential took the relaxation's first steps, and DFT finished it. No distortion of lower symmetry was looked for, except any that an order of spins or orbitals brings, so the crystal may be unstable against one.", "The hull is built from a list of measured and predicted phases of these elements, in the same method. Most of those were relaxed by a learned potential and then loosely by DFT, which in a few left the potential's cell as it was.", "In our tests the cohesive energies of 22 transition metals missed by 0.4 eV per atom on average, and a compound carries its elements' errors in proportion.", "The states at the Fermi level are averaged over about 0.1 eV.", "A label such as Fe1 counts that element's sites, in the structure's order.", "The formation energy is relative to hcp Sc (ferromagnetic in r²SCAN, unlike the real metal; the moments lower that metal by about 40 meV per Sc atom), ferromagnetic bcc Fe and diamond Si.", "Our list of phases has no other structure of this formula, so none was compared.", "The relaxed crystal is itself among the listed phases, one from the Materials Project.", "r²SCAN puts the magnetic metals Cr, Fe and Co too low in energy beside many of their compounds, so one that has been made can seem unstable, most of all where that element is among its competing phases. In our tests, the formation energies of CoSb, Co₂P, Zr₂Co, HfCo₂, FeGe, FeSi and Cr₃Si lay about 0.1 to 0.2 eV per atom above measured ones, but those of Pt's alloys with Cr or Fe (CrPt₃, FePt, FePt₃ and Fe₃Pt) lay about as far below.", "r²SCAN can give a metal moments that are too large, or that the real one lacks, and can choose the wrong order."], "values": {"formation_energy_eV_per_atom": -0.19, "energy_above_hull_meV_per_atom": 31, "cohesive_energy_eV_per_atom": 4.81, "band_gap_eV": 0.0, "states_at_fermi_level_per_eV_per_atom": 0.54, "unenhanced_sommerfeld_coefficient_mJ_per_K2_per_mol_of_atoms": 1.28, "density_g_per_cm3": 6.74, "volume_Å3_per_atom": 12.49, "magnetic_order": "ferromagnetic", "kind_of_order_is_decided_in_this_method": true, "net_moment_μB_per_formula_unit": 23.55, "dimensions_of_bonding": 3, "is_polar": false, "nearest_neighbours_Å": {"Fe–Fe": 2.36, "Fe–Si": 2.38, "Sc–Fe": 2.9}, "neighbours": {"Sc": "16 Fe at 2.90 to 3.15 Å and 4 Si at 3.05 Å", "Fe1": "11 Fe at 2.43 to 2.92 Å, 2 Si at 2.56 Å and 1 Sc at 2.90 Å", "Fe2": "8 Fe (4 at 2.42, 2 at 2.67 and 2 at 2.71 Å), 2 Si at 2.53 Å and 2 Sc at 2.91 Å [distorted icosahedron]", "Fe3": "11 Fe at 2.36 to 2.92 Å, 2 Si at 2.61 Å and 1 Sc at 2.97 Å", "Fe4": "8 Fe (2 at 2.38, 2 at 2.42 and 4 at 2.54 Å), 2 Si at 2.38 Å and 2 Sc at 3.15 Å [icosahedron]", "Si": "10 Fe at 2.38 to 2.61 Å and 2 Sc at 3.05 Å [distorted icosahedron]"}, "shortest_distances_of_other_pairs_Å": {"Si–Si": 3.8}, "lowest_mixture_of_other_formulas": [{"formula": "Fe10Si", "space_group": "C2/m", "share_of_atoms": 0.752, "formation_energy_eV_per_atom": -0.097, "structure_is_by_analogy": true}, {"formula": "ScFeSi", "space_group": "Pnma", "share_of_atoms": 0.205, "formation_energy_eV_per_atom": -0.607, "structure_is_from": "the Materials Project"}, {"formula": "ScFe2Si2", "space_group": "Pbcm", "share_of_atoms": 0.043, "formation_energy_eV_per_atom": -0.567, "structure_is_from": "the Materials Project"}], "energy_above_that_mixture_meV_per_atom": 31}, "structure": {"cell": {"a": 4.756, "b": 8.227, "c": 8.303}, "sites": [["Sc", "2a", 0, 0, 0], ["Fe", "4g", 0, 0.3523, 0], ["Fe", "4h", 0, 0.2964, 0.5], ["Fe", "4i", 0, 0, 0.3581], ["Fe", "8k", 0.25, 0.25, 0.25], ["Si", "4j", 0.5, 0, 0.2291]], "relaxed_in": "r²SCAN", "before_relaxation": {"source": "a calculated one from the Materials Project", "space_group": "Immm", "cell": {"a": 4.758, "b": 8.224, "c": 8.291}, "sites": [["Sc", "2a", 0, 0, 0], ["Fe", "4g", 0, 0.352, 0], ["Fe", "4h", 0, 0.2966, 0.5], ["Fe", "4i", 0, 0, 0.358], ["Fe", "8k", 0.25, 0.25, 0.25], ["Si", "4j", 0.5, 0, 0.2298]]}}, "run_times": {"relaxation_and_ground_state": ["The learned potential PET-OMat, first guess at the structure, which DFT may not use (13 atoms): 8 s on 4 vCPUs (AMD EPYC).", "r²SCAN single point, 5 runs (13 atoms, spin-polarised): from 38 s (75 k-points) to 2.1 min (160 k-points, light settings) on 4 vCPUs (AMD EPYC), summing to 5.9 min.", "r²SCAN relaxation, 4 runs (13 atoms, spin-polarised): from 17 s (256 k-points, 6 steps) to 32 s (540 k-points, 4 steps) on 16 vCPUs (AMD EPYC), summing to 89 s.", "r²SCAN single point, 12 runs (13 atoms, light settings): from 12 s (180 k-points) to 30 s (180 k-points, spin-polarised) on 4 vCPUs (AMD EPYC), summing to 4.3 min.", "r²SCAN single point, 16 runs (spin-polarised): from 14 s (13 atoms, 180 k-points, light settings) to 50 s (26 atoms, 90 k-points, light settings) on 16 vCPUs, summing to 6.2 min.", "r²SCAN single point with band energies (13 atoms, 540 k-points, bands at 224 k-points, spin-polarised): 34 s on 16 vCPUs (AMD EPYC).", "Together these used 2.9 vCPU-hours."]}}